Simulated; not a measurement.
{"formula": "InF4", "space_group": "C2/m", "property": "Bader charges", "method": {"name": "r²SCAN+rVV10, with Bader's analysis of the density", "program": "our DFT code", "known_error": "In our tests on over 100 crystals, our DFT code's and VASP's mean charges of an element differed by 0.01 e in the median, and by about 0.3 e at most, in perchlorates, where our DFT code's match a calculation with all the electrons."}, "notes": ["Sites are numbered by element in the order of the structure's list, and are given only where an element's atoms differ by 0.05 e or more.", "A Bader charge is not an oxidation state: in a salt it's usually smaller, and in an alloy it also counts how the atoms share the space.", "Our own script averages the atoms' charges, and gives any maximum of the density on a bond between two like atoms of a non-metal or metalloid to those atoms.", "The remaining notes are on the crystal's structure and ground state.", "The gap of a halide in r²SCAN+rVV10 is typically 25 to 35% too narrow, by our tests."], "values": {"mean_charges_e": {"In": 2.19, "F": -0.55}, "charges_of_unlike_sites_e": {"F1": -0.72, "F2": -0.02, "F3": -0.73}, "mean_basin_volumes_Å3": {"In": 11.8, "F": 15.8}}, "structure": {"cell": {"a": 5.741, "b": 10.033, "c": 5.496, "beta": 99.31}, "sites": [["In", "4g", 0, 0.1667, 0], ["F", "4i", 0.0824, 0, 0.7996], ["F", "4i", 0.3978, 0, 0.5551], ["F", "8j", 0.1675, 0.2995, 0.7914]], "relaxed_in": "r²SCAN+rVV10", "starting_structure": "a calculated one from the Open Quantum Materials Database"}, "ground_state": {"method": "r²SCAN+rVV10", "program": "our DFT code", "energy_above_hull_meV_per_atom": 114, "magnetic_order": "none"}, "notes_on_the_results": {"notes": ["The basins leave out 4% of the cell, where the density is under 0.001 electrons per bohr³."]}, "run_times": {"this_property": ["Our DFT code, r²SCAN+rVV10 single point with Bader charges (10 atoms, 240 k-points): 19 s on 4 vCPUs (AMD EPYC)."]}}